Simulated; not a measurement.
{"formula": "CrRhTe4", "space_group": "P2/m", "property": "Bader charges", "method": {"name": "r²SCAN+rVV10, with Bader's analysis of the density", "program": "our DFT code", "known_error": "In our tests on over 100 crystals, our DFT code's and VASP's mean charges of an element differed by 0.01 e in the median, and by about 0.3 e at most, in perchlorates, where our DFT code's match a calculation with all the electrons."}, "notes": ["Sites are numbered by element in the order of the structure's list, and are given only where an element's atoms differ by 0.05 e or more.", "A Bader charge is not an oxidation state: in a salt it's usually smaller, and in an alloy it also counts how the atoms share the space.", "Our own script averages the atoms' charges, and gives any maximum of the density on a bond between two like atoms of a non-metal or metalloid to those atoms.", "Electrons between the atoms, as in an electride, count as an atom's unless the density has a maximum there.", "The values leave out spin–orbit coupling.", "The remaining notes are on the crystal's structure and ground state.", "r²SCAN+rVV10 can give a metal moments that are too large, or that the real one lacks, and can choose the wrong order."], "values": {"mean_charges_e": {"Cr": 0.92, "Rh": -0.19, "Te": -0.18}, "charges_of_unlike_sites_e": {"Te1": -0.06, "Te2": -0.3}, "mean_basin_volumes_Å3": {"Cr": 12.1, "Rh": 17.6, "Te": 30.1}}, "structure": {"cell": {"a": 5.744, "b": 3.911, "c": 6.68, "beta": 90.39}, "sites": [["Cr", "1a", 0, 0, 0], ["Rh", "1f", 0, 0.5, 0.5], ["Te", "2m", 0.2512, 0, 0.6597], ["Te", "2n", 0.259, 0.5, 0.1706]], "relaxed_in": "r²SCAN+rVV10", "starting_structure": "a calculated one from the Alexandria database"}, "ground_state": {"method": "r²SCAN+rVV10", "program": "our DFT code", "energy_above_hull_meV_per_atom": 58, "magnetic_order": "antiferromagnetic"}, "run_times": {"this_property": ["Our DFT code, r²SCAN+rVV10 single point with Bader charges (12 atoms, 324 k-points, spin-polarised): 56 s on 16 vCPUs (AMD EPYC)."]}}